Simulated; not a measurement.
{"formula": "BaSrMgS3", "space_group": "Pnma", "property": "electric field gradients and quadrupole couplings", "method": {"name": "r²SCAN+rVV10", "program": "dft", "known_error": "In our tests on 74 crystals, 83 quadrupole couplings of various elements lay typically 10% from the measured ones, and within 25% four times in five, though small ones can be far off."}, "notes": ["The gradients are for atoms at rest. Vzz is the tensor's principal value of largest size. A coupling is the size of eQVzz/h, for the isotope's tabulated quadrupole moment Q (Stone, IAEA, INDC(NDS)-0833, 2021). A site's number counts its element's sites in the structure's order.", "The remaining notes are on the crystal's structure and ground state.", "The gap in r²SCAN+rVV10 is typically 20 to 30% too narrow, by our tests."], "caution": "Some of these results are doubtful; see the notes after them.", "structure": {"cell": {"a": 8.731, "b": 4.16, "c": 17.116}, "sites": [["Ba", "4c", 0.2297, 0.25, 0.0439], ["Sr", "4c", 0.0802, 0.25, 0.7814], ["Mg", "4c", 0.1229, 0.25, 0.367], ["S", "4c", 0.0122, 0.25, 0.6005], ["S", "4c", 0.179, 0.25, 0.2287], ["S", "4c", 0.3771, 0.25, 0.4205]], "relaxed_in": "r²SCAN+rVV10", "starting_structure": "a calculated one from the Open Quantum Materials Database"}, "values": {"sites": {"Ba": {"Vzz_1e21_V_per_m2": -7.77, "asymmetry": 0.78, "isotope": "137Ba", "quadrupole_coupling_size_MHz": 44.3, "highest_NQR_line_MHz": 24.3}, "Sr": {"Vzz_1e21_V_per_m2": -2.31, "asymmetry": 0.46, "isotope": "87Sr", "quadrupole_coupling_size_MHz": 17.0, "highest_NQR_line_MHz": 2.79}, "Mg": {"Vzz_1e21_V_per_m2": 0.132, "asymmetry": 0.86, "Vzz_axis": "at 84° to its shortest bond (to S)", "isotope": "25Mg", "quadrupole_coupling_size_MHz": 0.635, "highest_NQR_line_MHz": 0.172}, "S1": {"Vzz_1e21_V_per_m2": 2.62, "asymmetry": 0.63, "isotope": "33S", "quadrupole_coupling_size_MHz": 4.4, "highest_NQR_line_MHz": 2.34}, "S2": {"Vzz_1e21_V_per_m2": 1.38, "asymmetry": 0.92, "isotope": "33S", "quadrupole_coupling_size_MHz": 2.31, "highest_NQR_line_MHz": 1.31}, "S3": {"Vzz_1e21_V_per_m2": 1.16, "asymmetry": 0.46, "isotope": "33S", "quadrupole_coupling_size_MHz": 1.95, "highest_NQR_line_MHz": 1.01}}}, "ground_state": {"method": "r²SCAN+rVV10", "program": "dft", "energy_above_hull_meV_per_atom": 32, "magnetic_order": "none"}, "notes_on_the_results": {"notes": ["Where the asymmetry is near 1, Vzz's sign and axis say little."]}, "run_times": {"this_property": ["r²SCAN+rVV10 single point with electric field gradients (24 atoms, 72 k-points): 14 s on 16 vCPUs (AMD EPYC)."]}}